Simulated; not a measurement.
{"formula": "Cr6AlGe", "space_group": "Pm-3", "property": "magnetic ordering temperature, exchange couplings and magnons", "method": {"name": "r²SCAN linear response, with a classical Monte Carlo", "program": "The DFT code and UppASD 6.0.2"}, "notes": ["The spins are turned slightly, with all the electrons free to relax, and the energy is mapped on E = −Σ J e·e over pairs of unit vectors, so a positive J favours parallel spins.", "The Curie–Weiss temperature is much rougher than an ordering temperature, and can have the wrong sign where couplings compete.", "A coupling's neighbours are the number of such pairs that an atom of its first site has, on average.", "The remaining notes are on the crystal's structure and ground state.", "r²SCAN puts the magnetic metals Cr, Fe and Co too low in energy beside many of their compounds, so one that has been made can seem unstable, most of all where that element is among its competing phases.", "r²SCAN can give a metal moments that are too large, or that the real one lacks, and can choose the wrong order."], "caution": "Some of these results are doubtful; see the notes after them.", "values": {"neel_temperature_K": 580, "mean_field_temperature_K": 1890, "curie_weiss_temperature_K": -3950, "model_keeps_the_order": true, "magnon_bandwidth_meV": 549, "fastest_magnon_speed_km_per_s": 160, "mean_spins_with_what_they_induce_μB": {"Cr": 2.27}, "chief_couplings": [{"pair": "Cr–Cr", "distance_Å": 2.36, "neighbours": 2, "spins": "opposed", "J_meV": -212.4}, {"pair": "Cr–Cr", "distance_Å": 2.89, "neighbours": 8, "spins": "half opposed", "J_meV": -62.0}, {"pair": "Cr–Cr", "distance_Å": 4.41, "neighbours": 16, "spins": "half opposed", "J_meV": {"from": -12.5, "to": -0.6}}, {"pair": "Cr–Cr", "distance_Å": 4.71, "neighbours": 2, "spins": "parallel", "J_meV": 11.3}, {"pair": "Cr–Cr", "distance_Å": 4.71, "neighbours": 2, "spins": "parallel", "J_meV": 3.8}, {"pair": "Cr–Cr", "distance_Å": 4.71, "neighbours": 2, "spins": "parallel", "J_meV": -1.1}, {"pair": "Cr–Cr", "distance_Å": 5.27, "neighbours": 8, "spins": "opposed", "J_meV": {"from": -8.8, "to": 1.2}}, {"pair": "Cr–Cr", "distance_Å": 5.53, "neighbours": 4, "spins": "opposed", "J_meV": -5.7}, {"pair": "Cr–Cr", "distance_Å": 5.53, "neighbours": 2, "spins": "parallel", "J_meV": -2.7}, {"pair": "Cr–Cr", "distance_Å": 5.53, "neighbours": 2, "spins": "parallel", "J_meV": 1.1}]}, "structure": {"cell": {"a": 4.715}, "sites": [["Cr", "6f", 0.25, 0, 0.5], ["Al", "1a", 0, 0, 0], ["Ge", "1b", 0.5, 0.5, 0.5]], "relaxed_in": "r²SCAN", "starting_structure": "a guess, made by putting other elements into another crystal's structure, and relaxing or resizing it with learned potentials"}, "ground_state": {"method": "r²SCAN", "program": "dft", "energy_above_hull_meV_per_atom": 99, "magnetic_order": "antiferromagnetic"}, "notes_on_the_results": {"notes": ["The state that began with all its spins parallel has lost its moments, and lies 96 meV per spin above this order in r²SCAN, which is far less than parallel spins do in the model. So its spins don't follow the model, and none of these values can be relied on.", "In this calculation it is a metal.", "All of one atom's couplings add up to: Cr +471 meV. In such a sum each counts as positive where it favours this order. The model fades them out between 12 and 24 Å, and each sum is of the faded ones, though the chief couplings are given whole. Pairs that the crystal's symmetry relates have different couplings in this order, which no Heisenberg model on a rigid lattice would give. One cause may be that the order strains the cell, so that the pairs' lengths differ from those listed by up to 0.06 Å. The couplings are therefore averaged, and then add up to: Cr +488 meV. In the model, parallel spins lie 754 meV per spin above this order, with the structure held.", "In the model this order is stable against every small turn, so no spiral, canting or other order lies lower. That is for the averaged couplings. With those that were calculated, a small turn lowers this order's energy. But the DFT code, with all the couplings that its k-mesh gives and none faded out, warned that the order is unstable. So it is doubtful that the order holds, though the model keeps it.", "Couplings that oppose this order cancel 43% of those that favour it. The Monte Carlo's figure is sensitive to errors in that share.", "The magnons are from linear spin-wave theory without anisotropy. The lowest branch's long waves travel at up to 80 km/s. Another branch, with little or no gap, reaches 160 km/s, by the same theory in our own scripts. The second is taken as the magnons' speed. The higher magnons would be broadened by the electrons' spin flips.", "The response is on a k-mesh of 864 points, with a smearing of 0.1 eV.", "A metal's distant couplings converge slowly. In our test on 142 metals of up to 16 atoms, by the force theorem, a k-mesh 1.5 times as fine, with the couplings faded out by 36 Å, changed the mean-field temperature by a median 1%. It changed those stiffnesses and magnon speeds that we would give as values by a median 3%, and one in ten by over 14%, and it reversed the order's stability against small turns in 9 of the metals.", "The remaining notes are on the crystal's structure and ground state.", "In its magnetic order, a distortion strains the crystal by up to 1.1%, which is averaged out in the structure that is given."]}, "run_times": {"this_property": ["r²SCAN single point (8 atoms, 128 k-points, spin-polarised, light settings): 7 s on 4 vCPUs (AMD EPYC).", "r²SCAN single point with exchange couplings (8 atoms, 864 k-points, spin-polarised): 25 min on 8 vCPUs (Intel Xeon).", "UppASD, classical Heisenberg Monte Carlo temperature scan with the model's ground state and spin waves (6 spins and 10,020 couplings per cell, supercells of some thousands of spins): 13 min on 4 vCPUs (AMD EPYC).", "Together these used 4.2 vCPU-hours."]}}